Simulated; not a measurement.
{"formula": "GdAlO3", "space_group": "Pm-3m", "property": "phonon spectrum", "method": {"name": "harmonic phonons by finite displacements in r²SCAN", "program": "Our DFT code for the forces and phonopy 4.13 for the interpolation, with our own scripts for the force constants and sums", "known_error": "In our tests of r²SCAN, 11 of 136 crystals with a measured structure had an imaginary mode, and in 7 crystals whose lowest mode was at 20i to 73i cm⁻¹, VASP's lay within 9 cm⁻¹ of it."}, "notes": ["The force constants are from frozen waves at 6 distinct wavevectors, on a superlattice that is at least 12 Å across.", "The LO–TO splitting is from Born charges and ε∞ found by perturbation theory in our DFT code with PBEsol, on the crystal as relaxed in PBEsol, so the longitudinal modes and the highest frequency are less sure than the rest.", "The optical frequencies at Γ are without the shift of the longitudinal modes.", "The zone's boundary is listed only where a wave doubles the cell.", "The dispersion's lines are in the reciprocal axes of the conventional cell, and run from Γ up to the wave that doubles the primitive cell. A point with * is interpolated, which is least sure for the lowest branches, and can make a real mode imaginary. At ζ = 0 the longitudinal modes have their shift for that direction.", "A negative frequency is an imaginary one.", "The remaining notes are on the crystal's structure and ground state.", "The gap in r²SCAN is typically 20 to 30% too narrow, by our tests.", "r²SCAN can choose the wrong magnetic order, or give one to a crystal that really has none."], "caution": "Some of these results are doubtful; see the notes after them.", "structure": {"cell": {"a": 3.705}, "sites": [["Gd", "1a", 0, 0, 0], ["Al", "1b", 0.5, 0.5, 0.5], ["O", "3c", 0, 0.5, 0.5]], "relaxed_in": "r²SCAN", "starting_structure": "a calculated one from the Materials Project"}, "values": {"has_imaginary_modes": true, "most_imaginary_frequency_cm-1": -249, "most_imaginary_at": "R", "highest_frequency_cm-1": 861, "optical_frequencies_at_gamma_cm-1": [50, 50, 50, 257, 257, 257, 441, 441, 441, 760, 760, 760], "highest_longitudinal_frequency_at_gamma_cm-1": 815, "frequencies_at_zone_boundary_cm-1": {"R": [-249, -249, -249, 88, 88, 88, 488, 488, 488, 544, 544, 544, 576, 576, 861], "M": [-197, 57, 78, 78, 316, 316, 356, 356, 376, 540, 570, 570, 583, 745, 816], "X": [47, 47, 184, 206, 206, 324, 324, 329, 378, 424, 424, 648, 750, 754, 754]}, "dispersion_cm-1": {"(ζ, 0, 0)": {"ζ = 0": [0, 0, 0, 50, 50, 252, 257, 257, 257, 441, 441, 581, 760, 760, 815], "ζ = 1/8*": [32, 32, 79, 91, 91, 267, 267, 269, 269, 440, 440, 587, 759, 759, 811], "ζ = 1/4*": [43, 43, 139, 152, 152, 290, 290, 296, 313, 436, 436, 604, 757, 757, 796], "ζ = 3/8*": [47, 47, 173, 192, 192, 314, 314, 320, 359, 429, 429, 630, 754, 754, 769], "ζ = 1/2": [47, 47, 184, 206, 206, 324, 324, 329, 378, 424, 424, 648, 750, 754, 754]}, "(ζ, ζ, 0)": {"ζ = 0": [0, 0, 0, 50, 50, 252, 257, 257, 257, 441, 441, 581, 760, 760, 815], "ζ = 1/8*": [38, 44, 93, 102, 122, 250, 272, 275, 305, 438, 456, 588, 742, 758, 821], "ζ = 1/4": [48, 59, 113, 128, 221, 245, 311, 312, 402, 427, 501, 596, 688, 753, 827], "ζ = 3/8*": [-137, 53, 77, 103, 290, 304, 322, 343, 404, 490, 549, 591, 620, 748, 821], "ζ = 1/2": [-197, 57, 78, 78, 316, 316, 356, 356, 376, 540, 570, 570, 583, 745, 816]}, "(ζ, ζ, ζ)": {"ζ = 0": [0, 0, 0, 50, 50, 252, 257, 257, 257, 441, 441, 581, 760, 760, 815], "ζ = 1/8*": [47, 47, 113, 113, 117, 230, 286, 308, 308, 455, 455, 588, 741, 741, 830], "ζ = 1/4*": [68, 68, 114, 118, 127, 127, 390, 396, 396, 493, 493, 581, 685, 685, 851], "ζ = 3/8*": [-195, -161, -161, 85, 85, 94, 464, 464, 472, 524, 524, 550, 615, 615, 859], "ζ = 1/2": [-249, -249, -249, 88, 88, 88, 488, 488, 488, 544, 544, 544, 576, 576, 861]}}, "density_of_states": {"bin_width_cm-1": 50, "percent_of_modes": [3, 12, 8, 5, 5, 4, 5, 5, 9, 8, 4, 5, 5, 3, 5, 2, 5, 1], "percent_imaginary": 4.4}, "mean_frequency_cm-1": null, "zero_point_energy_meV_per_atom": null, "vibrational_entropy_J_per_K_mol_atoms": null, "isochoric_heat_capacity_J_per_K_mol_atoms": null}, "ground_state": {"method": "r²SCAN", "program": "our DFT code", "energy_above_hull_meV_per_atom": 70, "magnetic_order": "antiferromagnetic"}, "notes_on_the_results": {"notes": ["There are imaginary modes at 3 of the 6 wavevectors that were calculated. The lowest calculated mode is 249i cm⁻¹ at R. It has 100% of its kinetic energy on O. O moves furthest. So the crystal would distort at 0 K, unless zero-point motion prevents it. Heat can make such a structure stable, which harmonic phonons can't show.", "The sums over the modes don't count as values, since they need every mode to be real. With every imaginary mode, which is 4.4% of all, taken as a real one of the same size, the sums over the zone give a mean frequency of 379 cm⁻¹, a zero-point energy of 70.6 meV per atom, and at 298 K an entropy of 21.4 and a heat capacity of 18.3 J/(K·mol of atoms).", "The forces are those of its calculated antiferromagnetic order at 0 K.", "The remaining notes are on the crystal's structure and ground state.", "The crystal lies 70 meV per atom above another structure of this formula, a measured one (COD 2014561) in space group Pnma."]}, "run_times": {"this_property": ["Our DFT code, r²SCAN single point (10 atoms, 256 k-points, spin-polarised): 12 s on 4 vCPUs (AMD EPYC).", "Our DFT code, r²SCAN single point, 15 runs (spin-polarised): from 9 s (10 atoms, 256 k-points) to 46 s (40 atoms, 64 k-points) on 16 vCPUs, summing to 6.3 min.", "Our DFT code, PBEsol single point, 2 runs (10 atoms, spin-polarised): 5 s (5×5×5 k-mesh) and 5 s (7×7×7 k-mesh) on 4 vCPUs (AMD EPYC).", "Our DFT code, PBEsol relaxation (10 atoms, 5×5×5 k-mesh, spin-polarised, 6 steps): 8 s on 4 vCPUs (Intel Xeon).", "Our DFT code, PBEsol single point with band energies, 2 runs (10 atoms, 7×7×7 k-mesh, spin-polarised): 6 s (bands at 5 k-points) and 9 s (bands at 30 k-points) on 4 vCPUs.", "Our DFT code, PBEsol DFPT permittivity and Born charges with their ground state (10 atoms, 5×5×5 k-mesh, further k-points of its own for the field's response, spin-polarised): 20 s on 4 vCPUs (AMD EPYC).", "phonopy, phonon spectrum and thermal properties from given force constants (5 atoms): 2 s on 4 vCPUs (Intel Xeon).", "phonopy, phonon density of states from given force constants (5 atoms): 2 s on 4 vCPUs (Intel Xeon).", "phonopy, phonon dispersion from given force constants (5 atoms): 1 s on 4 vCPUs (Intel Xeon).", "Together these used 1.7 vCPU-hours."]}}